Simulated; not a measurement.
{"formula": "K2CuGa3Se6", "space_group": "C2/c", "property": "the gap and the moments in a hybrid functional", "method": {"name": "a hybrid functional, starting from the crystal as relaxed in r²SCAN+rVV10", "program": "dft", "settings": {"hybrid": "PBE0"}, "run_in": "PBE0", "as_run": ["The DFT code calculated the crystal as relaxed in r²SCAN+rVV10, with no atom moved, in PBE0, which has 25% exact exchange at every range, with the rest of exchange and correlation from PBE."], "in_general": "Bands and any moments are made self-consistent in the hybrid from the ground state's magnetic order, with atoms held and without spin–orbit coupling. The less a crystal screens, the more exact exchange it needs. In our tests against 125 nonmagnetic solids' measured gaps, HSE06 was mostly nearer where PBE0 gave under 5 eV, which averaged 0.5 too wide. PBE0 was nearer above. Beyond 6.5 eV both fell short. The DFT code gives the levels and the moments, and our own scripts find the band edges among them."}, "notes": ["The DFT code calculated the crystal as relaxed in r²SCAN+rVV10, with no atom moved, in PBE0, which has 25% exact exchange at every range, with the rest of exchange and correlation from PBE."], "structure": {"cell": {"a": 10.986, "b": 11.01, "c": 20.649, "beta": 97.7}, "sites": [["K", "8f", 0.0861, 0.1924, 0.0811], ["K", "8f", 0.1706, 0.4331, 0.4187], ["Cu", "8f", 0.2505, 0.3129, 0.2501], ["Ga", "4e", 0, 0.0576, 0.25], ["Ga", "4e", 0, 0.5679, 0.25], ["Ga", "8f", 0.0336, 0.1874, 0.8817], ["Ga", "8f", 0.2173, 0.437, 0.6192], ["Se", "8f", 0.0867, 0.3003, 0.5484], ["Se", "8f", 0.1008, 0.4336, 0.1814], ["Se", "8f", 0.114, 0.0569, 0.6798], ["Se", "8f", 0.1349, 0.1922, 0.3186], ["Se", "8f", 0.1497, 0.3177, 0.82], ["Se", "8f", 0.1887, 0.0741, 0.9518]], "relaxed_in": "r²SCAN+rVV10", "starting_structure": "a measured one from the Crystallography Open Database"}, "values": {"band_gap_by_PBE0_in_eV": 3.06}, "notes_on_the_results": {"notes": ["Band gap (PBE0): 3.06 eV, direct, at Γ. r²SCAN+rVV10's own gap is 1.66 eV, and direct."]}, "run_times": {"this_calculation": ["PBE0 single point with band energies (48 atoms, 9 k-points, bands at 1 k-point): 2.1 min on 32 vCPUs (Intel Xeon)."]}}